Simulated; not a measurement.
{"material": "amorphous Ge₃₅Sb₂₁S₃₁Te₁₃", "nominal_atomic_percent": {"Ge": 35.0, "S": 31.0, "Sb": 21.0, "Te": 13.0}, "how_its_cells_were_made": "A learned potential (a NEP) cooled 6 melts of about 100 atoms (starting temperature 1200 K) at 0.7 K/ps, under 0.3 GPa, and another, PET-MAD, annealed them. VASP, in r²SCAN+rVV10 without spin, then relaxed each glass's atoms and volume at 0 K. The melts were cooled under a load, which was chosen to bring six trial glasses near their measured densities. So fast a quench leaves more disorder than a real glass has, and the composition may really crystallise or unmix.", "cell": "Number 3 of 6. One cell's values scatter about the glass's.", "atoms_in_the_cell": {"Ge": 34, "S": 30, "Sb": 20, "Te": 13}, "structure": {"method": "A learned potential's quench, last relaxed in r²SCAN+rVV10 by our DFT code.", "cubic_cell_side_angstrom": 13.908, "positions_angstrom": {"Ge": [[11.19, 1.38, 12.96], [11.97, 11.01, 5.1], [7.29, 7.01, 0.77], [6.3, 3.37, 8.51], [12.84, 12.28, 3.18], [5.79, 9.82, 1.79], [13.66, 9.72, 13.54], [10.98, 3.56, 3.4], [9.82, 12.12, 10.43], [12.51, 5.5, 3.32], [5.66, 12.24, 1.04], [10.29, 9.47, 1.62], [0.51, 9.02, 7.6], [6.96, 6.05, 10.99], [1.03, 1.71, 0.74], [3.21, 9.35, 11.99], [13.06, 8.25, 10.8], [1.99, 2.2, 9.22], [2.04, 12.9, 12.8], [4.35, 1.53, 1.17], [12.87, 10.82, 8.53], [9.93, 7.59, 12.37], [0.34, 8.08, 1.57], [6.3, 13.13, 5.66], [9.81, 1.12, 1.07], [7.57, 0.04, 1.31], [7.62, 0.33, 3.87], [7.11, 9.04, 3.7], [7.33, 13.19, 12.41], [0.99, 4.92, 3.54], [4.17, 6.63, 2.0], [8.52, 11.13, 4.01], [11.09, 0.08, 2.87], [5.31, 3.34, 6.22]], "S": [[3.72, 8.84, 1.64], [12.46, 1.86, 3.48], [10.52, 9.57, 13.15], [5.0, 11.53, 4.64], [2.34, 10.4, 10.07], [4.04, 13.42, 2.08], [2.92, 2.03, 13.42], [5.2, 12.33, 12.77], [11.96, 12.28, 6.98], [9.06, 6.02, 13.73], [0.41, 13.49, 0.43], [12.11, 6.39, 5.32], [1.92, 10.68, 13.62], [12.25, 6.98, 1.67], [6.91, 9.05, 13.89], [12.65, 10.51, 1.79], [12.97, 7.3, 8.53], [9.56, 3.26, 1.69], [6.41, 1.9, 0.51], [8.39, 7.89, 10.78], [11.8, 6.53, 11.76], [9.74, 0.15, 4.71], [3.91, 2.89, 2.87], [7.74, 6.95, 2.94], [13.51, 9.34, 5.45], [7.85, 4.88, 9.02], [7.95, 11.32, 11.3], [10.2, 9.73, 4.88], [5.47, 5.74, 0.38], [9.36, 11.63, 1.89]], "Sb": [[4.32, 13.88, 8.98], [9.69, 6.39, 5.88], [1.62, 9.25, 3.8], [5.49, 11.2, 8.82], [11.91, 1.79, 9.36], [12.32, 4.01, 7.57], [9.6, 3.47, 5.73], [4.09, 10.14, 6.46], [1.31, 12.99, 4.15], [7.84, 11.64, 7.22], [1.89, 6.73, 5.28], [4.55, 5.97, 4.61], [0.58, 12.13, 10.32], [1.55, 2.18, 3.37], [10.64, 6.11, 8.64], [6.04, 8.05, 5.95], [9.08, 13.89, 8.51], [4.28, 0.84, 6.24], [2.93, 6.4, 9.19], [0.0, 0.56, 6.38]], "Te": [[13.77, 3.88, 10.03], [1.69, 12.66, 7.74], [6.87, 0.98, 10.04], [1.78, 5.76, 1.17], [13.07, 3.15, 13.59], [7.18, 3.05, 4.27], [4.06, 3.89, 10.08], [5.26, 7.79, 9.61], [1.74, 2.96, 6.63], [10.59, 9.88, 9.35], [1.6, 6.96, 11.68], [11.6, 12.77, 12.29], [9.97, 2.77, 11.13]]}}, "density": {"method": "The volume that VASP's r²SCAN+rVV10 gave after the learned potential's quench.", "known_error": "It was about 4% under the measured density in 32 chalcogenide glasses and films.", "g_per_cm3": 4.64}, "thermal_conductivity": {"method": "Calculated by the harmonic theory of Allen and Feldman, in r²SCAN+rVV10 without spin, by our plane-wave PAW DFT code. That relaxed the cell's atoms again at its volume, to 0.003 eV/Å, and found its force constants by perturbation theory, at 300 eV and Γ. They were interpolated to 4×4×4 wavevectors. The long-ranged forces of the Born charges are left out in this cell, and the levels there are smeared by 0.05 eV. A mode's diffusivity sums its couplings to the others by the heat flux, and we gave that sum's delta function a Gaussian's standard deviation of 0.46 meV, which is four spacings of the lower half of the modes. The modes have Bose–Einstein statistics, and the structure is frozen at every temperature. Anharmonicity, the long free paths of sound waves, any electrons' heat and a film's interfaces are left out.", "known_error": "It usually reads low, and it failed its check on changes. For about 35 chalcogenide glasses and films at room temperature, it gave a median of about 0.75 of the measured value, and 0.6 to 1.15 for eight in ten. Most bulk selenides read about 0.7, as did Ge₂Sb₂Te₅, the best-measured film, while one laboratory's films and two Te-rich glasses mostly read high. It followed the changes among bulk Ge–Ga–Se glasses, but among like tellurides it did worse than assuming none. Other temperatures are unchecked, and many such glasses soften or crystallise below 600 K.", "at_300_k_w_per_m_k": 0.17, "along_x_y_and_z_at_300_k_w_per_m_k": [0.196, 0.155, 0.159], "by_temperature_w_per_m_k": {"100 K": 0.151, "150 K": 0.162, "200 K": 0.166, "250 K": 0.169, "300 K": 0.17, "400 K": 0.172, "500 K": 0.172, "600 K": 0.173}, "notes_on_the_results": {"cautions": ["Its response to a field was very uneven, or off by over 10% by the program's estimate, so it was run again without the field."]}}, "run_times": ["r²SCAN+rVV10 relaxation, perturbation theory with a field and Allen–Feldman sums in our DFT code (97 atoms): 865 s on 16 vCPUs (AMD EPYC).", "r²SCAN+rVV10 relaxation, perturbation theory and Allen–Feldman sums in our DFT code (97 atoms): 696 s on 16 vCPUs (AMD EPYC)."]}